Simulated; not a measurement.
{"formula": "SrCrOsO6", "space_group": "P312", "property": "refractive index and optical absorption", "method": {"name": "r²SCAN by independent particles, moved to HSE06's gap, without excitons, local fields, phonons or spin–orbit coupling", "program": "dft", "known_error": "In our test on PbTe, whose gap spin–orbit coupling nearly closes, this method falsely made it a solar cell of 28% efficiency."}, "notes": ["Spin–orbit coupling, which is left out, may change the gap and this spectrum.", "The onsets share the error of HSE06's gap. In our tests on 44 magnetic insulators of 3d metals, HSE06 missed the measured gap, mostly an edge of absorption, by 0.7 eV on average, and was usually too wide.", "The remaining notes are on the crystal's structure and ground state.", "The ground state's two gaps alone don't show whether spin–orbit coupling has inverted the bands.", "With spin–orbit coupling a gap in r²SCAN is usually too narrow, unless the bands are inverted, so it needn't be nearer the real one than the gap without.", "The magnetic orders were compared without spin–orbit coupling, which is strong on Os, and can change which is lowest.", "r²SCAN can choose the wrong magnetic order, or give one to a crystal that really has none."], "caution": "Some of these results are doubtful; see the notes after them.", "values": {"refractive_index_at_long_wavelengths": 3.0, "electronic_permittivity": 9.26, "refractive_index_at_589_nm": 1.23, "refractive_index_at_589_nm_by_polarisation": {"across c": 0.47, "along c": 2.75}, "birefringence_at_long_wavelengths": 1.12, "birefringence_at_589_nm": 2.288, "abbe_number": null, "onset_of_direct_absorption_at_1_per_μm_eV": 1.29, "onset_above_band_gap_eV": 0.25, "onset_of_direct_absorption_at_10_per_μm_eV": 1.33, "direct_absorption_at_589_nm_per_μm": 39, "efficiency_of_an_ideal_solar_cell_0.5_μm_thick_by_direct_absorption_percent": 23.8}, "structure": {"cell": {"a": 5.126, "c": 5.294}, "sites": [["Sr", "1a", 0, 0, 0], ["Cr", "1d", "1/3", "2/3", 0.5], ["Os", "1f", "2/3", "1/3", 0.5], ["O", "6l", 0.3899, 0.0038, 0.701]], "relaxed_in": "r²SCAN", "starting_structure": "a calculated one from the Open Quantum Materials Database"}, "ground_state": {"method": "r²SCAN", "program": "dft", "energy_above_hull_meV_per_atom": 66, "magnetic_order": "antiferromagnetic"}, "notes_on_the_results": {"notes": ["Spin–orbit coupling takes much of r²SCAN's gap, so this spectrum, which lacks it, may be far from the real one.", "Every transition is moved up by 0.92 eV, which makes the least direct gap 1.27 eV, as in HSE06. The band gap in HSE06 is 1.04 eV, and without phonons nothing is absorbed between the two.", "The transition across r²SCAN's least direct gap is forbidden or nearly so: its Kane energy 2|p|²/m is under 0.01 eV. No transition at that point up to 3.0 eV higher has a mean Kane energy of 1 eV. But absorption is strong just above that gap, so the transition across the least direct gap doesn't describe the edge.", "Some polarisation reaches 1 per μm at 1.28 eV, and at 1.52 eV all of them do, a spread of 0.24 eV. By axis, it is first reached at 1.28 eV across c and 1.52 eV along c.", "Up to 8 eV, the mean ε₂, smoothed by 0.1 eV, has peaks of 18 at 1.5 eV, 6.9 at 4.4 eV, 4.7 at 6.6 eV and 3.5 at 7.7 eV.", "Light of 589 nm lies above the direct gap, so the index there is the real part of a complex one, which we haven't tested and which can change fast with the wavelength. The mean index doesn't rise from 656 nm to 486, where it is 1.96 and 1.12, so it has no Abbe number.", "The mean indices, the absorption, its onsets and the efficiency are from n and k averaged over the three principal polarisations, whose permittivities are the eigenvalues of the complex tensor. The electronic permittivity is the mean of those eigenvalues in the static limit, and so needn't be the mean index squared. At 589 nm the three polarisations have indices of 0.47, 0.47 and 2.75, and coefficients 4πk/λ of 52, 52 and 12 per μm. Where the polarisations differ much, a real film or powder can be far from their mean, depending on its grains' size and orientation. For the first and second polarisations, ε₁ is negative, and a flat face would reflect 77% of the light, so the coefficient says how fast light dies away inside the crystal, and not how much of a beam is absorbed. Strong transitions at lower photon energies push at least one polarisation's ε₁ near or below zero there. Local fields and those transitions' lifetimes would move and weaken that resonance, so the values at this wavelength are only rough.", "Sunlight (AM1.5G) offers 46.4 mA/cm² above the band gap of 1.04 eV, of which a film 500 nm thick on a mirror, with no reflection at its front, absorbs 35.1 by direct transitions. With only the radiative loss of a perfect absorber with that gap, a film's efficiency would be 23.8%. That is as uncertain as the absorption near the edge.", "The shift exceeds the gap that it corrects, so the strength of the absorption near the edge is uncertain. Where that absorption is strong, the index is uncertain too, even at long wavelengths. In a magnet one shift for all transitions is crude, and those within an ion's own shell, which colour many such crystals, are missing. If p, d or f levels of Os form a band edge, spin–orbit coupling mixes them, which can brighten a weak or forbidden transition, though not one that parity forbids, and can shrink the spread between polarisations.", "HSE06 can hold up moments and open a false gap in a compound of a 4d or 5d metal that is really a metal, as many ruthenates and molybdates are.", "The remaining notes are on the crystal's structure and ground state.", "Without a U, the gap in r²SCAN of a compound with moments on an open d shell can be several times too narrow."]}, "run_times": {"this_property": ["HSE06 single point with band energies (18 atoms, 32 k-points, bands at 5 k-points, spin-polarised): 2.4 min on 16 vCPUs (Intel Xeon).", "r²SCAN single point with independent-particle optics (18 atoms, 256 k-points, 159 bands, k·p interpolation between the k-points, spin-polarised): 87 s on 16 vCPUs (Intel Xeon).", "r²SCAN single point with independent-particle optics (18 atoms, 256 k-points, 1 k-point for the optics, 51 empty bands, spin-polarised): 34 s on 16 vCPUs (Intel Xeon).", "Together these used 70 vCPU-minutes."]}}